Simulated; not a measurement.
{"formula": "Pd8AuTe2", "space_group": "C2/m", "property": "Mössbauer parameters", "of": {"nucleus": "197Au"}, "method": {"name": "r²SCAN", "program": "dft", "known_error": "Those of linear gold(I) were 11 to 38% too small, and those of square-planar gold(III) up to 1.9 mm/s off, most of all where the measured one is near zero."}, "notes": ["Spin–orbit coupling is left out, which can move the gradients at and beside Au and Te. In our tests it moved some heavy elements' by next to nothing, and Bi's in Bi₂Se₃ by over half."], "values": {"sites": {"Au": {"isomer_shift_mm_per_s": null, "quadrupole_splitting_mm_per_s": -0.44, "Vzz_1e21_V_per_m2": -4.11, "asymmetry": 0.35, "Vzz_axis": "at 36° to its shortest bond (to Pd)"}}}, "structure": {"cell": {"a": 15.137, "b": 4.116, "c": 6.325, "beta": 109.47}, "sites": [["Pd", "4i", 0.0859, 0, 0.4607], ["Pd", "4i", 0.1771, 0, 0.9345], ["Pd", "4i", 0.3582, 0, 0.7935], ["Pd", "4i", 0.4631, 0, 0.258], ["Au", "2a", 0, 0, 0], ["Te", "4i", 0.3056, 0, 0.337]], "relaxed_in": "r²SCAN", "starting_structure": "a calculated one from the Alexandria database"}, "ground_state": {"method": "r²SCAN", "program": "dft", "energy_above_hull_meV_per_atom": 9, "magnetic_order": "none"}, "notes_on_the_results": {"notes": ["The parameters are for atoms at rest. Velocities are for the γ ray of 77.3 keV. The splitting has the sign of eQVzz, for the ground level's tabulated quadrupole moment Q of +547 mb (Stone, IAEA, INDC(NDS)-0833, 2021).", "At Au the isomer shift comes out as +0.96 mm/s.", "By Löwdin's projections in the DFT code, Au's d orbitals hold 9.73 electrons, and dxy + dx²−y² − (dxz + dyz)/2 − dz² is 0.00, with z along the axis of Vzz. These counts move charge from anions to cations, so they compare only between sites with like neighbours, and to about 0.03 electron. A positive imbalance makes Vzz more positive, but uneven p orbitals, which aren't counted, often outweigh it.", "The isomer shift is against a source in Pt, from the density at the nucleus by a straight line that is fitted to the measured shifts of 12 sites. It misses those by nearly a fifth of their range, so the shift isn't given as a value."]}, "run_times": {"this_property": ["r²SCAN single point with electric field gradients (11 atoms, 1,080 k-points): 38 s on 16 vCPUs (Intel Xeon).", "r²SCAN single point with electric field gradients on a coarser k-mesh as a check (11 atoms, 512 k-points): 2.4 min on 4 vCPUs (Intel Xeon).", "r²SCAN single point (11 atoms, 512 k-points): 23 s on 16 vCPUs (AMD EPYC).", "Together these used 26 vCPU-minutes."]}}